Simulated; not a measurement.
{"formula": "InGa4Sb5", "space_group": "R3m", "property": "pair of antisites", "of": {"defect": "Ga and In on each other's sites", "charge": 0}, "method": {"name": "r²SCAN+rVV10 supercell, relaxed in a fixed cell", "program": "dft", "known_error": "It wasn't checked against measurement; in our tests larger cells changed it by up to 0.52 eV, and may change it by more where the two atoms aren't neighbours or leave their sites."}, "notes": ["Two nearby atoms of unlike elements, from among Ga, In and Sb, were exchanged in a supercell of 70 atoms that repeats every 11.6 Å, and all atoms were relaxed in the fixed cell.", "Only the neutral defect was calculated, though in a crystal with a gap a charged one may cost less.", "An element's sites are numbered in the order in which the structure lists them.", "The values leave out spin–orbit coupling.", "The remaining notes are on the crystal's structure and ground state.", "With spin–orbit coupling a gap in r²SCAN+rVV10 is usually too narrow, so it needn't be nearer the real one than the gap without."], "caution": "The crystal's structure or ground state is in some doubt; see the notes after the results.", "values": {"energy_to_exchange_two_nearby_atoms_eV": -0.18}, "structure": {"cell": {"a": 4.373, "c": 53.734}, "sites": [["In", "3a", 0, 0, 0], ["Ga", "3a", 0, 0, 0.1988], ["Ga", "3a", 0, 0, 0.4017], ["Ga", "3a", 0, 0, 0.5973], ["Ga", "3a", 0, 0, 0.8002], ["Sb", "3a", 0, 0, 0.0523], ["Sb", "3a", 0, 0, 0.248], ["Sb", "3a", 0, 0, 0.4509], ["Sb", "3a", 0, 0, 0.6463], ["Sb", "3a", 0, 0, 0.8495]], "relaxed_in": "r²SCAN+rVV10", "starting_structure": "a calculated one from the Materials Project"}, "ground_state": {"method": "r²SCAN+rVV10", "program": "dft", "energy_above_hull_meV_per_atom": 15, "magnetic_order": "none"}, "notes_on_the_results": {"notes": ["The cheapest pair is Ga3–In (4.50 Å), whose exchange takes −0.18 eV. Since that is below zero, the crystal is lower with some atoms exchanged than in this order.", "The mean distance to the atoms that were nearest to each site goes from 2.66 to 2.80 Å with In on Ga3's site (4 Sb) and from 2.77 to 2.62 Å with Ga on In's site (4 Sb).", "The crystal's gap in r²SCAN+rVV10 is 0.13 eV, and the swap leaves no level deep in it, and no free electrons or holes.", "A learned potential (PET-OMat) gave DFT its first guesses, and found no other low minimum by pushing the atoms around this pair, leaving aside any in which it goes back. Also relaxed: Ga2–In (4.46 Å), at the same energy; Ga1–In (7.66 Å), 0.03 eV higher; Ga4–In (7.61 Å), 0.04 eV higher. Further pairs were relaxed only with that potential, which puts In–Sb1 (2.81 Å), Ga3–Sb2 (2.67 Å), Ga2–Sb1 (2.67 Å) and 19 more higher, though it can misrank them.", "The remaining notes are on the crystal's structure and ground state.", "In r²SCAN+rVV10, a gap as narrow as this crystal's is often half the real one, or less."]}, "run_times": {"this_property": ["The learned potential PET-OMat, relaxations of a supercell with an antisite pair (70 atoms, 26 defect positions): 52 s on 16 vCPUs (AMD EPYC).", "r²SCAN+rVV10 relaxation in a fixed cell, 5 runs (70 atoms, 8 k-points, 4 steps): 69 s to 2.4 min each on 16 vCPUs, summing to 8.5 min.", "r²SCAN+rVV10 single point, 12 runs (70 atoms): from 58 s to 3.5 min (both of those: 8 k-points, spin-polarised) on 16 vCPUs, summing to 28 min.", "r²SCAN+rVV10 single point, 2 runs (10 atoms): 35 s (56 k-points) and 89 s (168 k-points) on 4 vCPUs (Intel Xeon).", "Together these used 10 vCPU-hours.", "Its runs, timed or not, include those on the perfect crystal."]}}